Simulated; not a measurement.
{"material": "amorphous SiO₂/largely crystalline HfO₂ with an oxide layer of 75% Ga and 25% Sm", "family": "dipole layers between amorphous silica and largely crystalline hafnia", "design": {"dopant": "Ga", "codopant": "Sm", "share": 25}, "added_cations_1e14_per_cm2": {"Ga": 5.44, "Sm": 1.81}, "method": "Learned potentials made this structure. NEP89 quenched the two films, and PET-MAD relaxed them, and then, with every mass set to 25 u, melted the middle of the stack at 5000 K, held it at 3200 K for 4.5 ps, cooled it to 1400 K in 9 ps and then to 100 K, and relaxed it. r²SCAN in our DFT code at 500 eV (PAW, Γ point, dipole correction) then relaxed it for up to 12 steps, towards 0.12 eV/Å. Atoms tagged 0 stayed where the potentials put them, and those tagged 2 moved as one body. The undoped stacks' and crystalline oxides' values were calculated beforehand in our DFT code, with the same PAW files. A threshold shift is the vacuum step of a blank, which is the same stack with a layer of HfO₂, less this stack's. The learned potential is poor for open 4f shells, so it melted Y in place of Sm, and only the DFT relaxation tells the two apart. There Sm is trivalent, with its 4f electrons held in the core, so their levels are left out of the gap.", "check_against_measurements": "This method missed its check: for six elements, differences between mean shifts were 0.32 V off, where 0.25 was allowed and predicting no change gives 0.44. That supports a large change's direction, and not its size. The other quantities are unchecked. No measured shift was compared for Ga. No measured shift was compared for Sm.", "limits": "There is no silicon channel, gate metal or fixed charge, and the layer was put at the interface by hand. The potentials have no explicit long-range electrostatics. PET-MAD's energies favour large dipoles more than r²SCAN's do, so it probably exaggerates differences between layers. The slab's free faces can set its gap. The melt's height is fixed by an assumed volume for each oxide, which the added thickness mostly repeats.", "note": "This is one small glass. Its step scatters from glass to glass by 0.6 to 1.2 V, depending on the layer, so only the mean of many is a prediction. A state's shares are as our DFT code divides it among the atoms, and another division would give other shares.", "caution": "Some of these results are doubtful; see the notes after them.", "zero_of_the_shifts": "The blank only adds HfO₂ to HfO₂, which should shift nothing, yet its vacuum step lies 0.26 ± 0.05 V from that of the stack with no layer, for an unknown cause. So the zero of these shifts is unsure by about that much, and those from the blank were mostly more negative than the measured ones. This layer's mean shift is negative from the blank and positive from the stack with no layer, so the calculation doesn't show which way it moves a threshold.", "threshold_shift_of_all_cells_V": {"mean": -0.118, "standard_error": 0.086, "cells": 127, "mean_from_the_stack_with_no_layer": 0.145}, "r2SCAN": {"vacuum_step_hafnia_less_silica_eV": -1.618, "slab_gap_eV": 4.166, "highest_filled_state_shares": {"O": 0.94, "Si": 0.0, "Hf": 0.04, "Ga": 0.02, "Sm": 0.0}, "lowest_empty_state_shares": {"O": 0.55, "Si": 0.04, "Hf": 0.17, "Ga": 0.23, "Sm": 0.01}, "threshold_shift_V": -0.001, "largest_force_left_eV_per_angstrom": 0.088, "dopants": {"Ga": {"effective_coordination_number": 3.99, "oxygen_bond_angstrom": 1.86, "share_of_its_oxygens_on_Si": 0.57, "share_of_its_oxygens_on_Hf": 0.43}, "Sm": {"effective_coordination_number": 6.06, "oxygen_bond_angstrom": 2.355, "share_of_its_oxygens_on_Si": 0.31, "share_of_its_oxygens_on_Hf": 0.69}}, "Si_O_Si_bridges": 40, "oxygens_on_one_Si": 16, "O_O_bonds": 0}, "structure_from_the_learned_potentials": {"cell_angstrom": [10.5, 10.5, 29.0], "elements": "O O O O O O Si Si O Si Si O Si Si O O O Si O O O O O Si O Si O O O O O O Si O O Si Si Si O Si O O O O Si O O O Si O O Si Si Si O Si O O O Si O Si O O O Si O O O Si O O O Hf O Hf O O Hf O O O O O Hf Hf O O O O O O Hf O Hf O O O O Hf O O O O O O Hf Hf Hf Hf O O Hf O O O Hf Hf O O O Hf O O O Hf Hf Hf O Hf O O O Hf Hf O O Hf O O O O O Hf Ga O O O O Ga O O Sm Sm O O Ga O Ga O Ga O Ga O", "tags": "01001011010111000000111110000110010111011001010100001110001000111111111121122112221212221211211211112221111212112222212221212222212112111211211111111111111111111111", "positions_angstrom": [[6.141, 8.973, 7.483], [0.416, 2.967, 12.707], [9.391, 1.949, 9.243], [10.166, 5.298, 6.437], [0.822, 7.616, 10.004], [6.963, 2.756, 8.595], [8.346, 3.227, 9.372], [0.124, 1.763, 13.731], [1.742, 6.793, 5.665], [4.203, 8.678, 10.653], [8.683, 5.002, 7.043], [8.819, 0.374, 11.328], [6.124, 2.378, 15.635], [5.631, 9.457, 12.983], [5.403, 3.307, 6.637], [3.148, 7.397, 7.841], [1.824, 9.548, 8.166], [3.17, 6.574, 6.437], [3.683, 3.306, 8.615], [4.172, 9.455, 9.232], [7.196, 6.315, 15.771], [5.395, 2.659, 17.096], [9.181, 6.399, 11.062], [3.626, 3.271, 10.278], [4.312, 7.091, 10.348], [0.199, 6.823, 6.187], [8.494, 9.266, 6.759], [4.538, 7.1, 5.708], [6.724, 8.22, 5.187], [4.187, 2.044, 11.152], [0.221, 2.123, 15.313], [7.877, 6.436, 6.821], [0.592, 8.653, 8.753], [2.047, 3.468, 10.678], [10.077, 9.801, 9.236], [9.021, 0.413, 9.719], [0.188, 6.919, 11.349], [3.595, 7.876, 14.496], [7.638, 0.006, 8.997], [7.987, 5.354, 11.429], [3.198, 7.964, 19.906], [3.407, 5.007, 6.688], [8.854, 4.558, 8.616], [0.951, 5.546, 11.855], [5.357, 8.448, 6.126], [2.95, 0.488, 16.448], [4.016, 9.436, 6.468], [2.349, 8.94, 14.461], [8.147, 7.855, 5.977], [7.968, 3.675, 6.357], [6.979, 1.038, 6.65], [7.304, 10.127, 7.47], [3.434, 5.014, 14.248], [5.212, 5.786, 10.091], [6.839, 1.826, 12.48], [4.506, 4.257, 7.604], [0.11, 7.644, 7.589], [5.345, 5.358, 8.517], [4.919, 2.474, 14.553], [3.329, 9.028, 7.916], [9.567, 7.525, 5.209], [6.842, 2.643, 6.985], [8.198, 3.812, 10.874], [0.257, 8.081, 12.485], [2.919, 9.02, 11.56], [7.917, 0.671, 12.658], [4.451, 4.57, 10.823], [5.575, 9.083, 11.41], [6.674, 5.986, 10.72], [1.501, 4.048, 12.075], [7.149, 1.122, 15.756], [2.733, 4.051, 13.164], [10.352, 3.615, 23.811], [10.358, 9.316, 18.414], [7.86, 5.26, 13.021], [10.35, 10.305, 22.285], [5.101, 9.187, 21.998], [6.925, 0.101, 20.155], [1.689, 6.651, 19.707], [5.1, 6.465, 21.799], [5.101, 3.935, 21.989], [6.849, 3.616, 23.808], [1.282, 2.672, 17.955], [8.6, 9.19, 21.992], [5.162, 1.458, 19.71], [6.85, 5.054, 22.279], [10.353, 6.421, 23.75], [10.348, 1.172, 23.762], [6.879, 5.342, 20.077], [1.6, 9.185, 21.994], [10.355, 5.261, 20.15], [3.403, 0.127, 20.191], [1.6, 7.713, 23.382], [1.141, 0.447, 13.589], [5.066, 6.615, 19.684], [8.602, 3.94, 21.996], [5.016, 8.164, 13.822], [10.425, 10.103, 16.322], [1.372, 5.413, 18.02], [3.368, 9.441, 18.487], [5.108, 1.214, 21.801], [8.601, 6.468, 21.796], [3.348, 8.861, 23.813], [6.845, 2.589, 19.563], [5.123, 0.102, 18.259], [8.573, 0.095, 18.047], [8.612, 6.678, 19.689], [1.601, 2.466, 23.387], [6.79, 9.305, 18.309], [5.1, 7.714, 23.385], [10.312, 2.587, 20.006], [8.816, 5.375, 17.994], [10.353, 5.052, 22.279], [3.351, 6.419, 23.754], [1.605, 6.462, 21.796], [10.349, 8.862, 23.809], [3.35, 10.299, 22.284], [9.066, 1.207, 16.258], [6.85, 6.422, 23.753], [6.851, 8.863, 23.811], [8.602, 1.22, 21.801], [1.674, 1.55, 19.684], [1.602, 3.933, 21.992], [6.594, 8.738, 16.47], [3.352, 3.613, 23.81], [3.352, 5.051, 22.279], [8.6, 7.718, 23.381], [5.102, 2.468, 23.383], [3.353, 1.171, 23.754], [8.57, 1.419, 19.698], [1.597, 1.213, 21.804], [4.968, 8.14, 18.301], [7.154, 3.661, 15.551], [6.851, 10.306, 22.286], [1.774, 6.463, 16.386], [10.129, 10.496, 20.113], [3.817, 7.485, 16.062], [8.601, 2.467, 23.388], [8.764, 7.978, 17.898], [10.424, 7.798, 19.802], [6.855, 1.173, 23.761], [6.951, 7.846, 19.746], [3.376, 5.426, 20.138], [10.387, 3.971, 18.526], [8.815, 6.714, 16.522], [1.546, 10.449, 18.532], [3.486, 2.442, 19.164], [10.452, 6.59, 15.775], [7.205, 9.818, 13.246], [5.019, 1.794, 12.757], [5.379, 5.724, 17.833], [4.612, 0.124, 13.341], [3.188, 2.628, 16.832], [6.879, 4.145, 17.986], [1.684, 8.015, 17.76], [2.759, 6.531, 14.032], [1.583, 9.263, 12.71], [2.807, 4.666, 15.74], [6.799, 5.083, 14.418], [9.086, 1.158, 13.759], [1.569, 10.425, 15.47], [8.921, 2.635, 17.752], [5.633, 7.183, 16.623], [5.0, 5.256, 14.226]]}, "structure_after_r2SCAN": {"cell_angstrom": [10.5, 10.5, 29.0], "elements": "O O O O O O Si Si O Si Si O Si Si O O O Si O O O O O Si O Si O O O O O O Si O O Si Si Si O Si O O O O Si O O O Si O O Si Si Si O Si O O O Si O Si O O O Si O O O Si O O O Hf O Hf O O Hf O O O O O Hf Hf O O O O O O Hf O Hf O O O O Hf O O O O O O Hf Hf Hf Hf O O Hf O O O Hf Hf O O O Hf O O O Hf Hf Hf O Hf O O O Hf Hf O O Hf O O O O O Hf Ga O O O O Ga O O Sm Sm O O Ga O Ga O Ga O Ga O", "tags": "01001011010111000000111110000110010111011001010100001110001000111111111121122112221212221211211211112221111212112222212221212222212112111211211111111111111111111111", "positions_angstrom": [[6.141, 8.973, 7.483], [0.428, 2.965, 12.564], [9.391, 1.949, 9.243], [10.166, 5.298, 6.437], [0.9, 7.637, 9.991], [6.963, 2.756, 8.595], [8.349, 3.224, 9.366], [0.234, 1.779, 13.619], [1.742, 6.793, 5.665], [4.274, 8.677, 10.637], [8.683, 5.002, 7.043], [8.893, 0.409, 11.317], [6.244, 2.368, 15.521], [5.766, 9.469, 12.9], [5.403, 3.307, 6.637], [3.148, 7.397, 7.841], [1.824, 9.548, 8.166], [3.17, 6.574, 6.437], [3.683, 3.306, 8.615], [4.172, 9.455, 9.232], [7.26, 6.225, 15.736], [5.546, 2.749, 16.968], [9.228, 6.407, 10.92], [3.657, 3.26, 10.26], [4.36, 7.09, 10.36], [0.199, 6.823, 6.187], [8.494, 9.266, 6.759], [4.538, 7.1, 5.708], [6.724, 8.22, 5.187], [4.227, 2.026, 11.12], [0.423, 2.196, 15.173], [7.877, 6.436, 6.821], [0.592, 8.653, 8.753], [2.072, 3.457, 10.602], [10.077, 9.801, 9.236], [9.029, 0.416, 9.704], [0.214, 6.914, 11.29], [3.711, 7.901, 14.279], [7.638, 0.006, 8.997], [8.046, 5.381, 11.36], [3.351, 8.156, 19.663], [3.407, 5.007, 6.688], [8.854, 4.558, 8.616], [0.973, 5.544, 11.786], [5.357, 8.448, 6.126], [3.116, 0.414, 16.302], [4.016, 9.436, 6.468], [2.398, 8.9, 14.352], [8.147, 7.855, 5.977], [7.968, 3.675, 6.357], [6.979, 1.038, 6.65], [7.304, 10.127, 7.47], [3.511, 5.081, 14.042], [5.236, 5.776, 10.089], [6.907, 1.845, 12.485], [4.506, 4.257, 7.604], [0.11, 7.644, 7.589], [5.345, 5.358, 8.517], [4.965, 2.43, 14.512], [3.329, 9.028, 7.916], [9.567, 7.525, 5.209], [6.842, 2.643, 6.985], [8.213, 3.813, 10.867], [0.257, 8.064, 12.439], [3.028, 9.004, 11.598], [8.003, 0.706, 12.643], [4.476, 4.557, 10.82], [5.672, 9.127, 11.324], [6.706, 5.982, 10.69], [1.524, 4.049, 11.985], [7.246, 1.106, 15.694], [2.753, 4.032, 13.072], [10.51, 3.844, 23.615], [10.519, 9.494, 18.257], [8.0, 5.38, 12.958], [10.508, 10.534, 22.09], [5.259, 9.416, 21.803], [7.077, 0.284, 19.95], [1.84, 6.852, 19.518], [5.258, 6.694, 21.604], [5.259, 4.164, 21.794], [7.007, 3.844, 23.613], [1.42, 2.858, 17.782], [8.758, 9.419, 21.797], [5.328, 1.639, 19.494], [7.008, 5.282, 22.084], [10.511, 6.65, 23.555], [10.506, 1.4, 23.567], [7.042, 5.572, 19.892], [1.758, 9.414, 21.798], [10.506, 5.469, 19.968], [3.585, 0.318, 19.982], [1.758, 7.942, 23.187], [1.221, 0.448, 13.454], [5.169, 6.863, 19.49], [8.759, 4.169, 21.801], [5.183, 8.158, 13.708], [10.547, 10.216, 16.162], [1.507, 5.604, 17.845], [3.521, 9.677, 18.228], [5.266, 1.443, 21.606], [8.758, 6.696, 21.601], [3.506, 9.09, 23.617], [7.012, 2.777, 19.406], [5.301, 0.29, 18.026], [8.736, 0.26, 17.869], [8.763, 6.875, 19.5], [1.758, 2.695, 23.192], [6.946, 9.481, 18.054], [5.258, 7.943, 23.19], [10.454, 2.8, 19.841], [9.0, 5.575, 17.823], [10.511, 5.28, 22.084], [3.509, 6.647, 23.559], [1.763, 6.691, 21.601], [10.507, 9.091, 23.614], [3.508, 10.528, 22.089], [9.192, 1.34, 16.098], [7.008, 6.65, 23.558], [7.009, 9.092, 23.616], [8.76, 1.449, 21.606], [1.827, 1.757, 19.503], [1.76, 4.162, 21.797], [6.833, 8.727, 16.25], [3.51, 3.841, 23.614], [3.51, 5.28, 22.084], [8.758, 7.946, 23.186], [5.26, 2.696, 23.188], [3.511, 1.399, 23.558], [8.721, 1.611, 19.514], [1.755, 1.442, 21.609], [5.101, 8.354, 18.041], [7.307, 3.598, 15.302], [7.009, 10.534, 22.091], [1.846, 6.629, 16.211], [10.28, 10.706, 19.935], [3.917, 7.484, 15.839], [8.759, 2.696, 23.192], [8.943, 8.154, 17.719], [10.585, 8.001, 19.643], [7.013, 1.402, 23.566], [7.088, 8.058, 19.502], [3.515, 5.633, 19.965], [10.529, 4.156, 18.355], [8.884, 6.906, 16.331], [1.685, 10.652, 18.375], [3.638, 2.617, 18.96], [10.526, 6.724, 15.593], [7.331, 9.824, 13.187], [5.076, 1.784, 12.705], [5.38, 5.895, 17.703], [4.731, 0.107, 13.302], [3.308, 2.721, 16.552], [7.004, 4.361, 17.778], [1.803, 8.217, 17.537], [2.946, 6.592, 13.67], [1.592, 9.237, 12.615], [2.864, 4.837, 15.538], [6.888, 5.08, 14.288], [9.179, 1.204, 13.738], [1.693, 10.405, 15.34], [9.09, 2.799, 17.556], [5.715, 7.29, 16.445], [5.096, 5.166, 14.017]]}, "notes_on_the_results": {"known_limit": "Where our DFT code holds a lanthanide's 4f shell in the core, it uses pslibrary's PAW files with an added f projector. That projector was set by agreement with VASP, so a repeat in VASP isn't wholly independent. "}, "run_times": ["melt and quench of 2 cells with the learned potential PET-MAD, 64 runs (164 atoms): 2,119 to 5,181 s each on 4 vCPUs (AMD EPYC, Intel Xeon).", "r²SCAN relaxation in our DFT code, 128 runs (164 atoms): 123 to 855 s each on 16 vCPUs (AMD EPYC, Intel Xeon).", "HSE06 single point in our DFT code, 4 runs (164 atoms): 440 to 937 s each on 16 vCPUs (AMD EPYC, Intel Xeon)."]}